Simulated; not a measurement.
{"material": "amorphous SiO₂/largely crystalline HfO₂ with an oxide layer of 75% Eu and 25% U", "family": "dipole layers between amorphous silica and largely crystalline hafnia", "design": {"dopant": "Eu", "codopant": "U", "share": 25}, "added_cations_1e14_per_cm2": {"Eu": 5.44, "U": 1.81}, "method": "Learned potentials made this structure. NEP89 quenched the two films, and PET-MAD relaxed them, and then, with every mass set to 25 u, melted the middle of the stack at 5000 K, held it at 3200 K for 4.5 ps, cooled it to 1400 K in 9 ps and then to 100 K, and relaxed it. r²SCAN in VASP at 420 eV (PAW, Γ point, dipole correction) then relaxed it for up to 12 steps, towards 0.12 eV/Å. Atoms tagged 0 stayed where the potentials put them, and those tagged 2 moved as one body. A threshold shift is the vacuum step of a blank, which is the same stack with a layer of HfO₂, less this stack's. The learned potential is poor for open 4f shells, so it melted Y in place of Eu, and only the DFT relaxation tells the two apart. There Eu is trivalent, with its 4f electrons held in the core, so their levels are left out of the gap. Our DFT code has no PAW file of Eu, Gd or Yb with 4f in the core, so VASP calculated these cells. The undoped ones are our DFT code's.", "check_against_measurements": "This method missed its check: for six elements, differences between mean shifts were 0.32 V off, where 0.25 was allowed and predicting no change gives 0.44. That supports a large change's direction, and not its size. The other quantities are unchecked. No measured shift was compared for Eu. No measured shift was compared for U.", "limits": "There is no silicon channel, gate metal or fixed charge, and the layer was put at the interface by hand. The potentials have no explicit long-range electrostatics. PET-MAD's energies favour large dipoles more than r²SCAN's do, so it probably exaggerates differences between layers. The slab's free faces can set its gap. The melt's height is fixed by an assumed volume for each oxide, which the added thickness mostly repeats.", "note": "This is one small glass. Its step scatters from glass to glass by 0.6 to 1.2 V, depending on the layer, so only the mean of many is a prediction. A state's shares are of its weight inside VASP's PAW spheres, and another division would give other shares.", "zero_of_the_shifts": "The blank only adds HfO₂ to HfO₂, which should shift nothing, yet its vacuum step lies 0.26 ± 0.05 V from that of the stack with no layer, for an unknown cause. So the zero of these shifts is unsure by about that much, and those from the blank were mostly more negative than the measured ones.", "threshold_shift_of_all_cells_V": {"mean": -0.337, "standard_error": 0.071, "cells": 123, "mean_from_the_stack_with_no_layer": -0.099}, "r2SCAN": {"vacuum_step_hafnia_less_silica_eV": 0.538, "slab_gap_eV": 1.464, "highest_filled_state_shares": {"Si": 0.0, "O": 0.93, "Hf": 0.07, "Eu": 0.0, "U": 0.0}, "lowest_empty_state_shares": {"Si": 0.0, "O": 0.03, "Hf": 0.0, "Eu": 0.0, "U": 0.97}, "threshold_shift_V": -2.066, "largest_force_left_eV_per_angstrom": 0.213, "dopants": {"Eu": {"effective_coordination_number": 5.09, "oxygen_bond_angstrom": 2.303, "share_of_its_oxygens_on_Si": 0.61, "share_of_its_oxygens_on_Hf": 0.39}, "U": {"effective_coordination_number": 4.45, "oxygen_bond_angstrom": 2.027, "share_of_its_oxygens_on_Si": 0.2, "share_of_its_oxygens_on_Hf": 0.6}}, "Si_O_Si_bridges": 39, "oxygens_on_one_Si": 17, "O_O_bonds": 0}, "structure_from_the_learned_potentials": {"cell_angstrom": [10.5, 10.5, 30.0], "elements": "Si O O O O O O O O O Si O Si O O Si Si Si O O O O Si O O O O O Si O O Si O O O Si Si O O O O O O O O Si O Si O O Si Si Si O Si Si Si Si O O Si O O Si O O O Si O O Si O O O Hf Hf Hf O O Hf Hf O O O O Hf O O O Hf O O Hf O O O Hf O O Hf Hf Hf O Hf O O O O Hf O Hf O O O Hf Hf O O O O Hf O Hf O Hf O O O O Hf O O O O O O O Hf O O O O Hf Hf Eu O O O O O O O O Eu O O O O O U Eu O Eu Eu U O Eu", "tags": "10111111100010110000100100100100111111000100100010111111100011001100011121121111111122221112121212122121122122222111212221212212122211211121122211111111111111111111111", "positions_angstrom": [[7.43, 3.329, 13.306], [1.604, 3.578, 8.813], [9.023, 1.564, 9.889], [0.326, 3.176, 11.015], [6.187, 2.231, 13.212], [8.005, 9.637, 9.89], [8.42, 0.108, 13.169], [6.583, 4.733, 13.04], [5.257, 0.329, 11.043], [5.848, 6.997, 9.176], [1.526, 3.075, 7.28], [8.261, 9.441, 5.549], [9.662, 2.132, 11.27], [1.726, 1.472, 7.215], [9.683, 8.818, 11.614], [0.47, 6.052, 13.839], [8.939, 3.014, 6.195], [4.393, 4.19, 7.222], [9.164, 0.213, 7.672], [5.529, 4.785, 6.164], [2.853, 9.914, 10.228], [5.599, 0.946, 6.378], [9.341, 0.075, 6.054], [3.95, 7.411, 18.54], [7.541, 5.536, 7.733], [2.897, 3.779, 6.616], [5.867, 9.044, 17.161], [0.413, 10.182, 5.792], [8.28, 0.438, 8.992], [1.666, 6.479, 12.728], [4.138, 5.215, 8.455], [7.196, 8.347, 6.181], [1.325, 5.396, 10.39], [7.117, 8.293, 12.013], [6.188, 8.904, 14.521], [0.04, 8.664, 15.119], [2.206, 8.718, 9.264], [10.482, 0.924, 12.016], [1.435, 9.415, 8.032], [3.192, 10.084, 6.144], [8.231, 4.339, 5.492], [8.988, 8.464, 15.403], [5.116, 2.912, 7.918], [6.744, 0.899, 8.707], [8.341, 7.036, 9.97], [7.1, 5.345, 6.174], [7.702, 2.66, 7.219], [7.386, 6.855, 8.677], [3.36, 7.753, 8.616], [7.171, 6.848, 5.493], [1.674, 3.818, 10.418], [4.28, 6.581, 9.294], [7.905, 1.155, 17.124], [8.537, 2.876, 12.166], [4.332, 10.379, 9.918], [8.284, 8.398, 10.905], [9.821, 10.07, 12.65], [1.708, 10.411, 6.776], [7.702, 8.119, 7.71], [9.097, 1.572, 5.403], [5.838, 9.876, 15.792], [3.254, 9.905, 17.827], [4.488, 10.1, 8.373], [6.295, 1.896, 7.516], [1.417, 7.898, 10.382], [0.698, 4.555, 14.386], [5.653, 8.899, 6.199], [4.717, 10.113, 6.764], [10.487, 3.394, 6.706], [2.999, 3.476, 11.268], [2.006, 6.59, 11.168], [3.665, 6.509, 10.827], [4.666, 5.925, 24.596], [1.064, 5.993, 20.902], [5.184, 5.881, 19.33], [6.105, 9.428, 23.07], [0.186, 2.535, 18.915], [6.405, 9.306, 20.841], [1.269, 7.645, 18.657], [7.494, 0.648, 20.38], [2.471, 7.667, 20.495], [3.581, 8.003, 15.507], [1.292, 2.723, 16.849], [6.379, 5.98, 21.014], [2.224, 5.927, 24.545], [0.854, 2.427, 23.065], [9.917, 9.427, 24.596], [4.99, 0.678, 22.779], [3.637, 5.92, 20.595], [5.262, 2.658, 18.844], [0.713, 0.615, 18.53], [10.239, 7.677, 22.782], [5.122, 9.226, 19.147], [4.991, 7.676, 22.783], [3.753, 9.113, 20.52], [10.24, 4.178, 22.78], [10.335, 9.529, 19.385], [2.224, 2.427, 24.538], [8.946, 2.096, 20.19], [8.77, 4.175, 24.174], [6.108, 2.427, 23.075], [7.955, 3.974, 20.472], [9.917, 5.926, 24.596], [7.827, 7.656, 20.562], [4.486, 0.21, 15.444], [4.99, 4.176, 22.782], [2.266, 0.674, 22.583], [9.273, 4.051, 18.803], [0.855, 5.928, 23.07], [2.224, 9.43, 24.543], [3.518, 4.174, 24.171], [7.475, 2.43, 24.552], [7.518, 4.172, 22.589], [1.308, 4.378, 18.813], [2.354, 4.233, 20.549], [10.267, 5.889, 18.988], [7.518, 0.682, 22.59], [1.013, 2.673, 20.772], [7.517, 7.676, 22.588], [4.665, 9.426, 24.594], [3.518, 0.675, 24.168], [6.489, 2.483, 20.844], [6.104, 5.926, 23.072], [7.044, 6.126, 15.89], [3.519, 7.675, 24.172], [7.475, 9.43, 24.543], [8.878, 9.613, 20.736], [2.268, 4.178, 22.584], [1.008, 9.128, 20.883], [8.769, 7.676, 24.172], [9.918, 2.425, 24.594], [10.239, 0.676, 22.778], [9.221, 7.855, 18.957], [6.882, 2.366, 17.501], [4.666, 2.424, 24.597], [3.944, 3.185, 20.175], [0.973, 9.325, 16.312], [2.989, 3.91, 16.657], [7.475, 5.928, 24.545], [6.645, 4.389, 18.981], [8.891, 5.863, 20.517], [2.267, 7.676, 22.588], [0.855, 9.427, 23.068], [8.77, 0.676, 24.173], [6.4, 10.392, 12.943], [9.46, 6.338, 13.378], [6.504, 7.488, 19.0], [8.251, 0.111, 18.366], [1.801, 1.19, 14.91], [0.812, 7.216, 15.005], [3.789, 2.095, 17.447], [0.317, 9.586, 13.821], [5.687, 0.668, 19.204], [7.922, 4.332, 16.817], [4.445, 4.566, 17.899], [9.355, 5.985, 17.227], [2.146, 5.736, 16.728], [9.272, 1.994, 16.782], [8.279, 3.43, 14.695], [2.493, 7.64, 16.908], [4.477, 3.677, 12.947], [3.686, 3.771, 14.859], [7.432, 6.839, 13.853], [10.486, 2.658, 15.003], [2.544, 0.597, 16.516], [7.175, 0.372, 15.886], [7.864, 7.727, 17.09]]}, "structure_after_r2SCAN": {"cell_angstrom": [10.5, 10.5, 30.0], "elements": "Si O O O O O O O O O Si O Si O O Si Si Si O O O O Si O O O O O Si O O Si O O O Si Si O O O O O O O O Si O Si O O Si Si Si O Si Si Si Si O O Si O O Si O O O Si O O Si O O O Hf Hf Hf O O Hf Hf O O O O Hf O O O Hf O O Hf O O O Hf O O Hf Hf Hf O Hf O O O O Hf O Hf O O O Hf Hf O O O O Hf O Hf O Hf O O O O Hf O O O O O O O Hf O O O O Hf Hf Eu O O O O O O O O Eu O O O O O U Eu O Eu Eu U O Eu", "tags": "10111111100010110000100100100100111111000100100010111111100011001100011121121111111122221112121212122121122122222111212221212212122211211121122211111111111111111111111", "positions_angstrom": [[7.36, 3.201, 13.263], [1.604, 3.578, 8.813], [9.087, 1.499, 9.893], [0.26, 3.201, 11.004], [6.112, 2.12, 13.201], [7.967, 9.618, 9.847], [8.53, 0.033, 13.294], [6.53, 4.605, 12.998], [5.302, 0.203, 11.062], [5.848, 6.997, 9.176], [1.526, 3.075, 7.28], [8.261, 9.441, 5.549], [9.663, 2.097, 11.283], [1.726, 1.472, 7.215], [9.726, 8.89, 11.49], [0.487, 5.829, 13.757], [8.939, 3.014, 6.195], [4.393, 4.19, 7.222], [9.164, 0.213, 7.672], [5.529, 4.785, 6.164], [2.852, 9.922, 10.214], [5.599, 0.946, 6.378], [9.341, 0.075, 6.054], [3.923, 7.023, 18.501], [7.541, 5.536, 7.733], [2.897, 3.779, 6.616], [5.763, 8.704, 17.135], [0.413, 10.182, 5.792], [8.28, 0.438, 8.992], [1.725, 6.333, 12.718], [4.138, 5.215, 8.455], [7.196, 8.347, 6.181], [1.339, 5.39, 10.347], [7.196, 8.267, 12.001], [6.079, 8.603, 14.48], [0.068, 8.416, 15.032], [2.199, 8.714, 9.273], [10.507, 0.945, 12.114], [1.435, 9.415, 8.032], [3.192, 10.084, 6.144], [8.231, 4.339, 5.492], [9.003, 8.245, 15.288], [5.116, 2.912, 7.918], [6.744, 0.899, 8.707], [8.367, 7.025, 9.946], [7.1, 5.345, 6.174], [7.702, 2.66, 7.219], [7.386, 6.855, 8.677], [3.361, 7.757, 8.62], [7.171, 6.848, 5.493], [1.629, 3.803, 10.416], [4.283, 6.58, 9.29], [7.841, 0.78, 17.04], [8.451, 2.769, 12.105], [4.35, 10.34, 9.93], [8.317, 8.401, 10.862], [9.893, 10.009, 12.658], [1.708, 10.411, 6.776], [7.702, 8.119, 7.71], [9.097, 1.572, 5.403], [5.682, 9.522, 15.77], [3.192, 9.444, 17.733], [4.488, 10.1, 8.373], [6.295, 1.896, 7.516], [1.445, 7.88, 10.407], [0.686, 4.296, 14.206], [5.653, 8.899, 6.199], [4.717, 10.113, 6.764], [10.487, 3.394, 6.706], [2.934, 3.398, 11.258], [2.032, 6.551, 11.165], [3.684, 6.489, 10.82], [4.644, 5.532, 24.538], [1.034, 5.598, 20.824], [5.174, 5.511, 19.309], [6.083, 9.035, 23.012], [0.157, 2.165, 18.909], [6.384, 8.925, 20.788], [1.247, 7.274, 18.616], [7.458, 0.256, 20.343], [2.447, 7.278, 20.457], [3.598, 7.487, 15.486], [1.254, 2.325, 16.776], [6.355, 5.616, 20.967], [2.202, 5.534, 24.487], [0.832, 2.034, 23.006], [9.895, 9.034, 24.538], [4.968, 0.285, 22.72], [3.606, 5.543, 20.543], [5.267, 2.271, 18.861], [0.693, 0.258, 18.5], [10.217, 7.284, 22.724], [5.072, 8.856, 19.116], [4.969, 7.283, 22.725], [3.716, 8.719, 20.478], [10.218, 3.785, 22.722], [10.314, 9.164, 19.375], [2.202, 2.034, 24.48], [8.914, 1.693, 20.089], [8.748, 3.782, 24.115], [6.086, 2.034, 23.017], [7.956, 3.59, 20.437], [9.895, 5.533, 24.538], [7.8, 7.271, 20.527], [4.337, -0.124, 15.444], [4.968, 3.783, 22.724], [2.244, 0.282, 22.525], [9.291, 3.693, 18.769], [0.833, 5.535, 23.012], [2.202, 9.038, 24.485], [3.496, 3.782, 24.113], [7.453, 2.037, 24.494], [7.496, 3.779, 22.531], [1.365, 3.971, 18.718], [2.344, 3.867, 20.513], [10.258, 5.526, 18.958], [7.496, 0.289, 22.531], [0.98, 2.32, 20.716], [7.495, 7.284, 22.53], [4.643, 9.033, 24.536], [3.496, 0.282, 24.11], [6.486, 2.095, 20.786], [6.082, 5.533, 23.014], [7.033, 5.906, 15.849], [3.497, 7.282, 24.114], [7.453, 9.037, 24.485], [8.848, 9.258, 20.681], [2.246, 3.785, 22.526], [0.981, 8.726, 20.836], [8.747, 7.283, 24.114], [9.896, 2.032, 24.535], [10.217, 0.283, 22.72], [9.239, 7.477, 18.981], [6.845, 1.986, 17.5], [4.644, 2.031, 24.539], [3.936, 2.841, 20.146], [0.977, 9.061, 16.254], [2.921, 3.614, 16.781], [7.453, 5.535, 24.487], [6.64, 4.019, 18.985], [8.854, 5.476, 20.46], [2.245, 7.283, 22.53], [0.833, 9.034, 23.01], [8.748, 0.283, 24.115], [6.439, 10.286, 13.047], [9.513, 6.178, 13.236], [6.477, 7.123, 18.966], [8.194, -0.32, 18.241], [1.755, 0.831, 14.833], [0.8, 6.946, 14.977], [3.689, 1.722, 17.53], [0.386, 9.321, 13.725], [5.647, 0.282, 19.182], [7.85, 4.046, 16.798], [4.479, 4.191, 17.878], [9.364, 5.682, 17.2], [2.09, 5.407, 16.649], [9.198, 1.596, 16.634], [8.218, 3.246, 14.637], [2.474, 7.318, 16.901], [4.361, 3.588, 13.009], [3.623, 3.444, 14.99], [7.438, 6.673, 13.791], [10.429, 2.34, 14.836], [2.438, 0.34, 16.535], [7.011, 0.05, 15.809], [7.88, 7.524, 17.067]]}, "run_times": ["melt and quench of 2 cells with the learned potential PET-MAD, 64 runs (167 atoms): 3,577 to 6,317 s each on 4 vCPUs (AMD EPYC, Intel Xeon).", "r²SCAN relaxation in VASP, 128 runs (167 atoms): 1,064 to 16,756 s each on 16 vCPUs (AMD EPYC, Intel Xeon).", "HSE06 single point in VASP, 4 runs (167 atoms): 1,799 to 2,546 s each on 16 vCPUs (AMD EPYC)."]}